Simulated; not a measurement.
{"formula": "Ti6WSn", "space_group": "Amm2", "property": "magnetic ground state among collinear orders", "method": {"name": "r²SCAN", "program": "dft", "known_error": "On metals with no moment on V to Ni or in an f shell in our tests, it told rightly whether a magnet has a net moment or is an antiferromagnet in 4 of 7, gave moments to 7 of 18 that have no magnetic order, and made weak magnets' moments several times too large. Its competing phases and elements may have used any of our builds. Put on one zero, their energies agreed within 0.13 meV per atom in nine of ten, but about one magnetic run in fifty ended in another state."}, "notes": ["The moments are spins alone, and a site's is that within a sphere whose radius is about 0.4 of its atom's shortest bond.", "A label such as Ti1 counts that element's sites, in the structure's order.", "The values with spin–orbit coupling rest on a further run, with no atom moved and the spins started along c. All the others leave it out.", "r²SCAN can give a metal moments that are too large, or that the real one lacks, and can choose the wrong order."], "caution": "Some of these results are doubtful; see the notes after them.", "structure": {"cell": {"a": 4.457, "b": 6.689, "c": 9.296}, "sites": [["Ti", "2a", 0, 0, 0], ["Ti", "2b", 0.5, 0, 0.2303], ["Ti", "4d", 0, 0.2281, 0.2476], ["Ti", "4e", 0.5, 0.2333, 0.49], ["W", "2a", 0, 0, 0.4942], ["Sn", "2b", 0.5, 0, 0.7475]], "relaxed_in": "r²SCAN", "starting_structure": "a calculated one from the Alexandria database"}, "values": {"magnetic_order": "antiferromagnetic", "kind_of_order_is_decided_in_this_method": true, "net_moment_μB_per_formula_unit": 0.0, "site_moments_μB": {"Ti1": [0.91, -0.91], "Ti2": [0.96, -0.96], "Ti3": [0.26, -0.26], "Ti4": [0.38, -0.38], "W": [0.18, -0.18], "Sn": [0.03, -0.03]}, "with_spin_orbit": {"sizes_of_spin_moments_μB": {"Ti": {"from": 0.26, "to": 0.97}, "W": 0.18}}, "without_it_on_the_same_k_points": {"sizes_of_spin_moments_μB": {"Ti": {"from": 0.26, "to": 0.96}, "W": 0.19}}, "list_of_orders": [{"order": "the ground state's order (spins opposed in all of the Ti2–Ti4 pairs at 2.86 Å and none at 2.87 Å)", "energy_meV_per_magnetic_atom": -84}, {"order": "spins opposed in all of the Ti2–Ti4 pairs at 2.86 Å and all at 2.87 Å", "energy_meV_per_magnetic_atom": -62}, {"order": "no moments", "energy_meV_per_magnetic_atom": 0}]}, "ground_state": {"method": "r²SCAN", "program": "dft", "energy_above_hull_meV_per_atom": 66}, "notes_on_the_results": {"notes": ["By their coarse meshes of k-points, the list's energies can be several meV off.", "Spins are opposed in all of the Ti1–Ti2 pairs at 3.09 Å and in none of the Ti1–Ti1 pairs at 4.46 Å. The spins form alternating (012) layers, 1.9 Å apart.", "This is the lowest state found from 29 collinear starts. The list's distances and energies, per magnetic atom, are from rougher runs with fewer k-points, on one structure close to the final one. With the two compared states relaxed and with the full k-points, this state lies 41 meV per magnetic atom below the state without moments. The atoms that count as magnetic here are 1/3 of the Ti."]}}